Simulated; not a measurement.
{"formula": "CaAl12Si4O27", "space_group": "P-3", "property": "infrared spectrum", "method": {"name": "r²SCAN, from the harmonic vibrations at Γ and the Born charges", "program": "dft", "known_error": "In our tests of r²SCAN on 200 measured infrared and Raman lines of 41 crystals, half of the frequencies were within 1.6% and nine in ten within 7%, soft ones worst, but no intensity was compared with a measurement."}, "notes": ["By symmetry, the optical modes are 21Ag + 21Eg, seen in Raman spectra alone; and 22Au + 22Eu, seen in infrared spectra alone.", "Only a few kinds of bond are examined in naming a mode's motion, so it may also stretch others.", "The lines are at their harmonic, transverse frequencies. Stability away from Γ wasn't calculated. Intensities are areas, averaged over directions and for a mole of the formula as it's written. A relative one has the largest as 100, and is null where symmetry forbids the line. Brackets give the direction of the field that is absorbed. Only the main shares of the kinetic energy are given.", "The remaining notes are on the crystal's structure and ground state.", "The measured crystal that matches it was made under high pressure, and may be only metastable at normal pressure.", "The gap in r²SCAN is typically 20 to 30% too narrow, by our tests."], "values": {"infrared_active_lines": 44, "strongest_line_cm-1": 557, "its_intensity_km_per_mol": 5368, "total_intensity_km_per_mol": 36529, "highest_polar_longitudinal_frequency_cm-1": 1054, "lines": [{"frequency_cm-1": 123, "symmetry": "Eu (⊥ c)", "relative_intensity": 9, "raman_active": false, "kinetic_energy": "Ca 89%"}, {"frequency_cm-1": 149, "symmetry": "Au (∥ c)", "relative_intensity": 9, "raman_active": false, "kinetic_energy": "Ca 90%"}, {"frequency_cm-1": 199, "symmetry": "Eg", "relative_intensity": null, "raman_active": true, "kinetic_energy": "Al 48%, O 44%"}, {"frequency_cm-1": 210, "symmetry": "Eu (⊥ c)", "relative_intensity": 4, "raman_active": false, "kinetic_energy": "O 57%, Al 22%, Si 19%"}, {"frequency_cm-1": 238, "symmetry": "Ag", "relative_intensity": null, "raman_active": true, "kinetic_energy": "O 65%, Al 29%"}, {"frequency_cm-1": 258, "symmetry": "Au (∥ c)", "relative_intensity": 6, "raman_active": false, "kinetic_energy": "Al 50%, O 44%"}, {"frequency_cm-1": 259, "symmetry": "Eu (⊥ c)", "relative_intensity": 2, "raman_active": false, "kinetic_energy": "Al 55%, O 41%"}, {"frequency_cm-1": 261, "symmetry": "Eg", "relative_intensity": null, "raman_active": true, "kinetic_energy": "Al 51%, O 43%"}, {"frequency_cm-1": 280, "symmetry": "Ag", "relative_intensity": null, "raman_active": true, "kinetic_energy": "Al 35%, O 33%, Si 32%"}, {"frequency_cm-1": 291, "symmetry": "Eg", "relative_intensity": null, "raman_active": true, "kinetic_energy": "Al 41%, O 36%, Si 23%"}, {"frequency_cm-1": 300, "symmetry": "Au (∥ c)", "relative_intensity": 0, "raman_active": false, "kinetic_energy": "O 71%, Si 17%"}, {"frequency_cm-1": 303, "symmetry": "Eu (⊥ c)", "relative_intensity": 5, "raman_active": false, "kinetic_energy": "O 62%, Al 32%"}, {"frequency_cm-1": 310, "symmetry": "Eu (⊥ c)", "relative_intensity": 3, "raman_active": false, "kinetic_energy": "Al 67%, O 27%"}, {"frequency_cm-1": 312, "symmetry": "Eg", "relative_intensity": null, "raman_active": true, "kinetic_energy": "Al 49%, O 44%"}, {"frequency_cm-1": 320, "symmetry": "Au (∥ c)", "relative_intensity": 0, "raman_active": false, "kinetic_energy": "Al 60%, O 24%, Si 15%"}, {"frequency_cm-1": 322, "symmetry": "Ag", "relative_intensity": null, "raman_active": true, "kinetic_energy": "Al 54%, O 43%"}, {"frequency_cm-1": 335, "symmetry": "Eu (⊥ c)", "relative_intensity": 10, "raman_active": false, "kinetic_energy": "O 66%, Al 28%"}, {"frequency_cm-1": 336, "symmetry": "Ag", "relative_intensity": null, "raman_active": true, "kinetic_energy": "O 41%, Si 38%, Al 21%"}, {"frequency_cm-1": 345, "symmetry": "Eg", "relative_intensity": null, "raman_active": true, "kinetic_energy": "O 55%, Al 37%"}, {"frequency_cm-1": 360, "symmetry": "Ag", "relative_intensity": null, "raman_active": true, "kinetic_energy": "Al 54%, O 34%"}, {"frequency_cm-1": 366, "symmetry": "Eg", "relative_intensity": null, "raman_active": true, "kinetic_energy": "O 60%, Al 30%"}, {"frequency_cm-1": 366, "symmetry": "Au (∥ c)", "relative_intensity": 28, "raman_active": false, "kinetic_energy": "Al 67%, O 33%"}, {"frequency_cm-1": 374, "symmetry": "Ag", "relative_intensity": null, "raman_active": true, "kinetic_energy": "O 53%, Al 45%"}, {"frequency_cm-1": 378, "symmetry": "Au (∥ c)", "relative_intensity": 1, "raman_active": false, "kinetic_energy": "O 80%, Al 15%"}, {"frequency_cm-1": 379, "symmetry": "Eg", "relative_intensity": null, "raman_active": true, "kinetic_energy": "Al 62%, O 30%"}, {"frequency_cm-1": 381, "symmetry": "Eu (⊥ c)", "relative_intensity": 18, "raman_active": false, "kinetic_energy": "O 68%, Al 28%"}, {"frequency_cm-1": 392, "symmetry": "Eu (⊥ c)", "relative_intensity": 12, "raman_active": false, "kinetic_energy": "O 64%, Al 33%"}, {"frequency_cm-1": 397, "symmetry": "Au (∥ c)", "relative_intensity": 17, "raman_active": false, "kinetic_energy": "Al 51%, O 39%"}, {"frequency_cm-1": 400, "symmetry": "Eg", "relative_intensity": null, "raman_active": true, "kinetic_energy": "Al 44%, O 42%"}, {"frequency_cm-1": 407, "symmetry": "Ag", "relative_intensity": null, "raman_active": true, "kinetic_energy": "O 81%, Al 16%"}, {"frequency_cm-1": 414, "symmetry": "Eu (⊥ c)", "relative_intensity": 23, "raman_active": false, "kinetic_energy": "O 61%, Al 35%"}, {"frequency_cm-1": 423, "symmetry": "Eg", "relative_intensity": null, "raman_active": true, "kinetic_energy": "O 71%, Al 28%"}, {"frequency_cm-1": 433, "symmetry": "Au (∥ c)", "relative_intensity": 3, "raman_active": false, "kinetic_energy": "O 72%, Al 20%"}, {"frequency_cm-1": 439, "symmetry": "Eu (⊥ c)", "relative_intensity": 15, "raman_active": false, "kinetic_energy": "O 57%, Al 35%"}, {"frequency_cm-1": 449, "symmetry": "Au (∥ c)", "relative_intensity": 0, "raman_active": false, "kinetic_energy": "O 68%, Al 21%"}, {"frequency_cm-1": 458, "symmetry": "Eu (⊥ c)", "relative_intensity": 19, "raman_active": false, "kinetic_energy": "O 63%, Al 36%"}, {"frequency_cm-1": 465, "symmetry": "Eg", "relative_intensity": null, "raman_active": true, "kinetic_energy": "O 77%, Al 19%"}, {"frequency_cm-1": 467, "symmetry": "Ag", "relative_intensity": null, "raman_active": true, "kinetic_energy": "O 51%, Al 49%"}, {"frequency_cm-1": 475, "symmetry": "Ag", "relative_intensity": null, "raman_active": true, "kinetic_energy": "O 54%, Al 39%"}, {"frequency_cm-1": 482, "symmetry": "Eu (⊥ c)", "relative_intensity": 47, "raman_active": false, "kinetic_energy": "O 65%, Al 27%"}, {"frequency_cm-1": 484, "symmetry": "Au (∥ c)", "relative_intensity": 8, "raman_active": false, "kinetic_energy": "O 41%, Al 33%, Si 25%"}, {"frequency_cm-1": 492, "symmetry": "Eg", "relative_intensity": null, "raman_active": true, "kinetic_energy": "O 74%, Al 23%"}, {"frequency_cm-1": 495, "symmetry": "Ag", "relative_intensity": null, "raman_active": true, "kinetic_energy": "O 77%, Al 22%"}, {"frequency_cm-1": 495, "symmetry": "Au (∥ c)", "relative_intensity": 16, "raman_active": false, "kinetic_energy": "O 87%"}, {"frequency_cm-1": 509, "symmetry": "Au (∥ c)", "relative_intensity": 1, "raman_active": false, "kinetic_energy": "O 50%, Al 48%"}, {"frequency_cm-1": 518, "symmetry": "Eg", "relative_intensity": null, "raman_active": true, "kinetic_energy": "O 72%, Al 27%"}, {"frequency_cm-1": 518, "symmetry": "Ag", "relative_intensity": null, "raman_active": true, "kinetic_energy": "O 63%, Al 34%"}, {"frequency_cm-1": 525, "symmetry": "Eu (⊥ c)", "relative_intensity": 14, "raman_active": false, "kinetic_energy": "O 77%, Al 18%"}, {"frequency_cm-1": 534, "symmetry": "Eu (⊥ c)", "relative_intensity": 23, "raman_active": false, "kinetic_energy": "O 57%, Al 33%"}, {"frequency_cm-1": 537, "symmetry": "Eg", "relative_intensity": null, "raman_active": true, "kinetic_energy": "O 60%, Al 37%"}, {"frequency_cm-1": 543, "symmetry": "Au (∥ c)", "relative_intensity": 31, "raman_active": false, "kinetic_energy": "Al 40%, O 39%, Si 20%"}, {"frequency_cm-1": 557, "symmetry": "Eu (⊥ c)", "relative_intensity": 100, "raman_active": false, "kinetic_energy": "O 68%, Al 22%"}, {"frequency_cm-1": 561, "symmetry": "Au (∥ c)", "relative_intensity": 56, "raman_active": false, "kinetic_energy": "O 62%, Al 29%"}, {"frequency_cm-1": 562, "symmetry": "Eg", "relative_intensity": null, "raman_active": true, "kinetic_energy": "O 75%, Al 17%"}, {"frequency_cm-1": 570, "symmetry": "Ag", "relative_intensity": null, "raman_active": true, "kinetic_energy": "O 76%, Al 22%"}, {"frequency_cm-1": 578, "symmetry": "Eu (⊥ c)", "relative_intensity": 2, "raman_active": false, "kinetic_energy": "O 76%, Al 16%"}, {"frequency_cm-1": 600, "symmetry": "Ag", "relative_intensity": null, "raman_active": true, "kinetic_energy": "Al 49%, O 45%"}, {"frequency_cm-1": 602, "symmetry": "Ag", "relative_intensity": null, "raman_active": true, "kinetic_energy": "O 52%, Al 30%, Si 18%"}, {"frequency_cm-1": 609, "symmetry": "Au (∥ c)", "relative_intensity": 6, "raman_active": false, "kinetic_energy": "O 60%, Al 31%"}, {"frequency_cm-1": 610, "symmetry": "Eu (⊥ c)", "relative_intensity": 51, "raman_active": false, "kinetic_energy": "O 72%, Al 16%"}, {"frequency_cm-1": 614, "symmetry": "Eg", "relative_intensity": null, "raman_active": true, "kinetic_energy": "O 79%, Al 16%"}, {"frequency_cm-1": 634, "symmetry": "Eg", "relative_intensity": null, "raman_active": true, "kinetic_energy": "O 72%, Al 20%"}, {"frequency_cm-1": 655, "symmetry": "Ag", "relative_intensity": null, "raman_active": true, "kinetic_energy": "O 45%, Al 33%, Si 22%"}, {"frequency_cm-1": 668, "symmetry": "Au (∥ c)", "relative_intensity": 4, "raman_active": false, "kinetic_energy": "O 96%"}, {"frequency_cm-1": 673, "symmetry": "Eg", "relative_intensity": null, "raman_active": true, "kinetic_energy": "O 81%, Al 17%"}, {"frequency_cm-1": 675, "symmetry": "Ag", "relative_intensity": null, "raman_active": true, "kinetic_energy": "O 77%, Al 16%"}, {"frequency_cm-1": 681, "symmetry": "Eu (⊥ c)", "relative_intensity": 9, "raman_active": false, "kinetic_energy": "O 77%, Al 22%"}, {"frequency_cm-1": 712, "symmetry": "Au (∥ c)", "relative_intensity": 9, "raman_active": false, "kinetic_energy": "O 79%"}, {"frequency_cm-1": 717, "symmetry": "Eg", "relative_intensity": null, "raman_active": true, "kinetic_energy": "O 76%, Al 15%"}, {"frequency_cm-1": 728, "symmetry": "Ag", "relative_intensity": null, "raman_active": true, "kinetic_energy": "O 81%, Al 16%"}, {"frequency_cm-1": 728, "symmetry": "Eu (⊥ c)", "relative_intensity": 5, "raman_active": false, "kinetic_energy": "O 69%, Si 16%"}, {"frequency_cm-1": 744, "symmetry": "Au (∥ c)", "relative_intensity": 8, "raman_active": false, "kinetic_energy": "O 72%, Al 20%"}, {"frequency_cm-1": 759, "symmetry": "Eu (⊥ c)", "relative_intensity": 22, "raman_active": false, "kinetic_energy": "O 82%"}, {"frequency_cm-1": 799, "symmetry": "Ag", "relative_intensity": null, "raman_active": true, "kinetic_energy": "O 88%"}, {"frequency_cm-1": 810, "symmetry": "Eg", "relative_intensity": null, "raman_active": true, "kinetic_energy": "O 92%"}, {"frequency_cm-1": 818, "symmetry": "Eu (⊥ c)", "relative_intensity": 11, "raman_active": false, "kinetic_energy": "O 77%"}, {"frequency_cm-1": 819, "symmetry": "Eg", "relative_intensity": null, "raman_active": true, "kinetic_energy": "O 62%, Si 24%"}, {"frequency_cm-1": 820, "symmetry": "Au (∥ c)", "relative_intensity": 0, "raman_active": false, "kinetic_energy": "O 77%, Al 18%"}, {"frequency_cm-1": 830, "symmetry": "Au (∥ c)", "relative_intensity": 16, "raman_active": false, "kinetic_energy": "O 91%"}, {"frequency_cm-1": 835, "symmetry": "Ag", "relative_intensity": null, "raman_active": true, "kinetic_energy": "O 82%", "motion": "stretches Si–O"}, {"frequency_cm-1": 869, "symmetry": "Au (∥ c)", "relative_intensity": 1, "raman_active": false, "kinetic_energy": "O 90%", "motion": "stretches Si–O"}, {"frequency_cm-1": 910, "symmetry": "Ag", "relative_intensity": null, "raman_active": true, "kinetic_energy": "O 89%", "motion": "stretches Si–O"}, {"frequency_cm-1": 910, "symmetry": "Au (∥ c)", "relative_intensity": 2, "raman_active": false, "kinetic_energy": "O 71%, Si 19%", "motion": "stretches Si–O"}, {"frequency_cm-1": 946, "symmetry": "Ag", "relative_intensity": null, "raman_active": true, "kinetic_energy": "O 72%, Al 17%"}, {"frequency_cm-1": 955, "symmetry": "Eg", "relative_intensity": null, "raman_active": true, "kinetic_energy": "O 55%, Si 43%", "motion": "stretches Si–O"}, {"frequency_cm-1": 985, "symmetry": "Eu (⊥ c)", "relative_intensity": 53, "raman_active": false, "kinetic_energy": "O 61%, Si 38%", "motion": "stretches Si–O"}]}, "structure": {"cell": {"a": 7.232, "c": 8.61}, "sites": [["Ca", "1a", 0, 0, 0], ["Al", "6g", 0.0501, 0.2568, 0.3535], ["Al", "6g", 0.0859, 0.4532, 0.8652], ["Si", "2d", "1/3", "2/3", 0.1413], ["Si", "2d", "1/3", "2/3", 0.5535], ["O", "1b", 0, 0, 0.5], ["O", "2d", "1/3", "2/3", 0.7507], ["O", "6g", 0.045, 0.2252, 0.7587], ["O", "6g", 0.1039, 0.4918, 0.2383], ["O", "6g", 0.1551, 0.6984, 0.0008], ["O", "6g", 0.1648, 0.744, 0.5079]], "relaxed_in": "r²SCAN", "starting_structure": "a measured one from the Crystallography Open Database"}, "ground_state": {"method": "r²SCAN", "program": "dft", "energy_above_hull_meV_per_atom": 27, "magnetic_order": "none"}, "notes_on_the_results": {"notes": ["The Born charges, as means over directions and each element's atoms, are 2.58 for Ca, 3.00 for Al, 3.48 for Si and −1.94 for O. A line's dipole needn't follow from the mean Born charges, since their principal values run from −2.46 to −1.34 for O."]}, "run_times": {"this_property": ["r²SCAN DFPT Γ-point phonons, permittivity and Born charges with their ground state (44 atoms, 24 k-points, further k-points of its own for the field's response): 73 s on 16 vCPUs (AMD EPYC)."]}}